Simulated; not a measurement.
{"material": "amorphous Ge₂₂Te₅₅Se₂₃", "nominal_atomic_percent": {"Ge": 22.0, "Se": 23.0, "Te": 55.0}, "how_its_cells_were_made": "A learned potential (a NEP) cooled 6 melts of about 100 atoms (starting temperature 1200 K) at 0.7 K/ps, under 0.3 GPa, and another, PET-MAD, annealed them. VASP, in r²SCAN+rVV10 without spin, then relaxed each glass's atoms and volume at 0 K. The melts were cooled under a load, which was chosen to bring six trial glasses near their measured densities. So fast a quench leaves more disorder than a real glass has, and the composition may really crystallise or unmix.", "cell": "Number 4 of 6. One cell's values scatter about the glass's.", "atoms_in_the_cell": {"Ge": 22, "Se": 23, "Te": 55}, "structure": {"method": "A learned potential's quench, last relaxed in r²SCAN+rVV10 by our DFT code.", "cubic_cell_side_angstrom": 15.033, "positions_angstrom": {"Ge": [[0.94, 13.27, 3.5], [9.23, 13.55, 0.49], [5.31, 4.21, 8.28], [0.21, 14.47, 6.67], [3.17, 9.82, 10.78], [13.33, 13.28, 9.84], [1.86, 10.93, 7.86], [10.4, 3.36, 5.46], [1.53, 14.79, 10.23], [0.82, 10.8, 0.89], [11.49, 5.73, 3.82], [9.86, 1.09, 2.65], [1.0, 1.53, 1.29], [1.45, 8.74, 13.63], [7.95, 3.44, 13.23], [1.47, 2.63, 12.58], [3.45, 7.42, 7.93], [4.51, 2.86, 14.9], [9.62, 13.19, 9.32], [1.62, 4.35, 8.84], [10.21, 2.53, 13.91], [11.8, 0.49, 7.28]], "Se": [[12.47, 3.58, 4.25], [8.66, 2.16, 4.37], [2.42, 12.29, 1.89], [1.58, 8.5, 0.97], [12.44, 0.44, 9.54], [0.92, 11.05, 13.56], [13.51, 0.68, 5.59], [4.54, 9.38, 8.85], [10.84, 2.63, 7.63], [2.51, 6.33, 9.81], [2.97, 1.02, 11.62], [8.2, 0.61, 1.03], [0.97, 9.99, 9.97], [14.59, 11.63, 4.38], [14.92, 13.71, 11.55], [7.01, 2.89, 7.42], [3.57, 8.34, 12.6], [3.34, 2.85, 8.13], [4.92, 6.02, 6.71], [14.66, 14.97, 2.42], [2.15, 14.31, 5.29], [0.65, 0.99, 8.39], [7.07, 5.34, 14.32]], "Te": [[11.16, 13.99, 3.53], [6.0, 4.31, 1.49], [7.77, 12.69, 13.53], [3.28, 9.44, 4.3], [6.08, 1.64, 13.18], [14.63, 4.7, 7.17], [5.96, 0.24, 6.84], [11.29, 9.91, 7.6], [3.35, 13.24, 9.13], [11.74, 4.09, 12.43], [2.9, 4.49, 13.67], [3.43, 0.7, 0.85], [8.67, 9.52, 10.76], [7.35, 11.99, 9.88], [8.43, 4.5, 10.85], [12.8, 7.93, 14.47], [10.4, 5.59, 1.45], [4.37, 7.24, 3.08], [1.64, 8.24, 6.18], [15.02, 3.56, 10.71], [9.97, 7.84, 8.97], [8.99, 9.32, 14.49], [14.86, 6.97, 12.59], [10.99, 9.32, 4.94], [11.49, 2.57, 1.22], [7.65, 11.24, 5.93], [0.96, 3.93, 2.31], [10.69, 6.61, 13.04], [14.66, 1.65, 14.12], [6.87, 8.64, 6.38], [14.25, 12.2, 7.53], [10.54, 8.44, 1.57], [5.54, 12.61, 0.1], [5.21, 12.54, 5.9], [6.21, 10.69, 2.03], [9.09, 12.26, 2.75], [11.41, 11.77, 10.74], [4.83, 3.21, 4.16], [4.02, 12.16, 11.58], [11.8, 13.97, 14.94], [2.11, 3.44, 4.73], [9.74, 5.83, 5.75], [13.11, 7.77, 4.1], [13.4, 11.14, 1.73], [13.94, 7.25, 7.92], [8.99, 0.64, 9.99], [5.79, 5.3, 10.61], [6.48, 8.56, 0.29], [5.32, 0.51, 4.08], [10.51, 0.23, 12.65], [12.21, 11.23, 14.15], [7.02, 7.81, 3.73], [12.61, 7.29, 10.36], [6.37, 14.84, 10.06], [10.21, 13.52, 6.72]]}}, "density": {"method": "The volume that VASP's r²SCAN+rVV10 gave after the learned potential's quench.", "known_error": "It was about 4% under the measured density in 32 chalcogenide glasses and films.", "g_per_cm3": 5.1}, "thermal_conductivity": {"method": "Calculated by the harmonic theory of Allen and Feldman, in r²SCAN+rVV10 without spin, by our plane-wave PAW DFT code. That relaxed the cell's atoms again at its volume, to 0.003 eV/Å, and found its force constants by perturbation theory, at 300 eV and Γ. They were interpolated to 4×4×4 wavevectors, with the long-ranged forces of the Born charges. A mode's diffusivity sums its couplings to the others by the heat flux, and we gave that sum's delta function a Gaussian's standard deviation of 0.3 meV, which is four spacings of the lower half of the modes. The modes have Bose–Einstein statistics, and the structure is frozen at every temperature. Anharmonicity, the long free paths of sound waves, any electrons' heat and a film's interfaces are left out.", "known_error": "It usually reads low, and it failed its check on changes. For about 35 chalcogenide glasses and films at room temperature, it gave a median of about 0.75 of the measured value, and 0.6 to 1.15 for eight in ten. Most bulk selenides read about 0.7, as did Ge₂Sb₂Te₅, the best-measured film, while one laboratory's films and two Te-rich glasses mostly read high. It followed the changes among bulk Ge–Ga–Se glasses, but among like tellurides it did worse than assuming none. Other temperatures are unchecked, and many such glasses soften or crystallise below 600 K.", "at_300_k_w_per_m_k": 0.122, "along_x_y_and_z_at_300_k_w_per_m_k": [0.1, 0.113, 0.152], "by_temperature_w_per_m_k": {"100 K": 0.114, "150 K": 0.118, "200 K": 0.12, "250 K": 0.121, "300 K": 0.122, "400 K": 0.122, "500 K": 0.122, "600 K": 0.123}}, "dielectric_response": {"method": "Perturbation theory in r²SCAN+rVV10 by our DFT code, on one shifted k-point, with the ions' part from the harmonic modes at Γ. One soft mode can dominate that part in a cell.", "known_error": "These weren't checked against measurements, and defect levels in a quenched cell's gap can inflate them. In 99 chalcogenide cells the electronic constant was a median 6% above that of a method in VASP, and the static one 9%. In this cell, the program warned that the k-points may be too few for this response.", "electronic_dielectric_constant": 12.4, "static_dielectric_constant": 25.8, "mean_born_charges_e": {"Ge": 2.33, "Se": -1.71, "Te": -0.22}}, "run_times": ["r²SCAN+rVV10 relaxation, perturbation theory with a field and Allen–Feldman sums in our DFT code (100 atoms): 2,870 s on 16 vCPUs (AMD EPYC)."]}